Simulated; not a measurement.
{"formula": "Ba2ZnBi2", "space_group": "Ibam", "property": "spin–orbit splittings at the band edges", "method": {"name": "r²SCAN with spin–orbit coupling", "program": "dft", "known_error": "In our tests on 11 semiconductors with no atom heavier than tellurium, r²SCAN's split-off energies were typically 5% under the measured ones (in Carrier and Wei, arXiv:cond-mat/0403409), while its gaps are usually too narrow, and its spin splittings have had only one test against measurement (Sakano et al., arXiv:1205.3005)."}, "notes": ["The bands, and so the gap, were made self-consistent with spin–orbit coupling, with no atom moved.", "The remaining notes are on the crystal's structure and ground state.", "Without spin–orbit coupling, the gap in r²SCAN+rVV10 of a compound of Pb, Bi or Po can be far wider than the real one, as it is in PbTe and Bi₂Te₃.", "With spin–orbit coupling a gap in r²SCAN+rVV10 is usually too narrow, so it needn't be nearer the real one than the gap without."], "values": {"r²SCAN_gap_without_the_coupling_eV": 0.39, "r²SCAN_gap_with_the_coupling_eV": 0.0}, "structure": {"cell": {"a": 7.298, "b": 14.372, "c": 7.096}, "sites": [["Ba", "8j", 0.2071, 0.3647, 0], ["Zn", "4a", 0, 0, 0.25], ["Bi", "8j", 0.2088, 0.1129, 0]], "relaxed_in": "r²SCAN+rVV10", "starting_structure": "a measured one from the Crystallography Open Database"}, "ground_state": {"method": "r²SCAN+rVV10", "program": "dft", "energy_above_hull_meV_per_atom": 0, "magnetic_order": "none"}, "notes_on_the_results": {"notes": ["With the coupling any gap is under 0.05 eV in this functional, so there are no band edges to tell of."]}, "run_times": {"this_property": ["r²SCAN single point, 2 runs (10 atoms): 8 s (32 k-points) and 15 s (120 k-points) on 4 vCPUs (AMD EPYC).", "r²SCAN single point with band energies (10 atoms, 72 k-points, bands at 80 k-points): 19 s on 16 vCPUs (AMD EPYC).", "r²SCAN single point with band energies (10 atoms, 72 k-points, bands at 22 k-points): 13 s on 4 vCPUs (AMD EPYC).", "r²SCAN+SOC single point with band energies (10 atoms, 48 k-points, with a search for the band edges): 4.4 min on 16 vCPUs (Intel Xeon).", "Together these used 78 vCPU-minutes."]}}